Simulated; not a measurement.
{"formula": "Sr2NiPtO6", "space_group": "Cm", "property": "magnetic ground state among collinear orders", "method": {"name": "r²SCAN+U (U = 2.4 eV on Ni)", "program": "dft", "known_error": "On oxides and halides with a U in our tests, it told rightly whether a magnet has a net moment or is an antiferromagnet in 158 of 184, missed measured ordered moments by 0.3 μB on average, and gave an order to 10 of 11 that really have none. Its competing phases and elements may have used one too. Put on one zero, their energies agreed within 0.13 meV per atom in nine of ten, but about one magnetic run in fifty ended in another state."}, "notes": ["The moments are spins alone, and a site's is that within a sphere whose radius is about 0.4 of its atom's shortest bond.", "A label such as O4 counts that element's sites, in the structure's order.", "The values with spin–orbit coupling rest on a further run, with no atom moved and the spins started along c. All the others leave it out.", "The crystal's structure is within 0.1 Å of space group C2/m.", "The ground state's two gaps alone don't show whether spin–orbit coupling has inverted the bands.", "The magnetic orders were compared without spin–orbit coupling, which is strong on Pt, and can change which is lowest."], "caution": "Some of these results are doubtful; see the notes after them.", "structure": {"cell": {"a": 9.635, "b": 5.528, "c": 5.655, "beta": 125.77}, "sites": [["Sr", "2a", 0, 0, 0], ["Sr", "2a", 0.4985, 0, 0.5038], ["Ni", "2a", 0.7477, 0, 0.2486], ["Pt", "2a", 0.2488, 0, 0.75], ["O", "2a", 0.0038, 0, 0.4466], ["O", "2a", 0.4941, 0, 0.0628], ["O", "4b", 0.2164, 0.2471, 0.9615], ["O", "4b", 0.2844, 0.2462, 0.5431]], "relaxed_in": "r²SCAN+U (U = 2.4 eV on Ni)", "starting_structure": "a calculated one from the Open Quantum Materials Database"}, "values": {"magnetic_order": "antiferromagnetic", "kind_of_order_is_decided_in_this_method": false, "net_moment_μB_per_formula_unit": 0.0, "site_moments_μB": {"Ni": [1.65, -1.65], "Pt": [0.54, -0.54], "O4": [0.15, -0.15], "O3": [0.14, -0.14], "O2": [0.15, -0.15], "O1": [0.18, -0.18]}, "with_spin_orbit": {"sizes_of_spin_moments_μB": {"Ni": 1.65, "Pt": 0.41, "O": 0.11}}, "without_it_on_the_same_k_points": {"sizes_of_spin_moments_μB": {"Ni": 1.65, "Pt": 0.54, "O": 0.15}}, "list_of_orders": [{"order": "parallel spins", "energy_meV_per_magnetic_atom": 0}, {"order": "the ground state's order (spins opposed in half of the Ni–Pt pairs at 3.94 Å and 1/3 of the Ni–Ni pairs at 5.53 Å)", "energy_meV_per_magnetic_atom": 5.1}, {"order": "spins opposed in 1/6 of the Ni–Pt pairs at 3.94 Å and 1/3 of the Ni–Ni pairs at 5.53 Å", "energy_meV_per_magnetic_atom": 6.7}]}, "ground_state": {"method": "r²SCAN+U", "program": "dft", "energy_above_hull_meV_per_atom": 42}, "notes_on_the_results": {"notes": ["By their coarse meshes of k-points, the list's energies can be several meV off.", "The crystal's relaxation began in space group R-3 with 10 atoms in the primitive cell, and didn't keep that symmetry.", "The magnetic order is undecided, since the lowest states are too close to rank with confidence. One of them has a net moment of 4.0 μB per formula unit, and the values are for another. Spins are opposed in all of the Ni–Pt pairs at 3.90 Å and in none at 3.92 Å. The pairs that O bridges at over 140° are Ni–O–Pt at 3.90 Å (158°), all opposed; Ni–O–Pt at 3.92 Å (161°), all parallel; and Ni–O–Pt at 3.95 Å (164 to 166°), half opposed.", "This is the lowest state found from eight collinear starts. The list's distances and energies, per Ni or Pt atom, are from rougher runs with fewer k-points, on the structure relaxed from parallel spins. With the two compared states relaxed and with the full k-points, this state lies 0.5 meV per Ni or Pt atom below parallel spins. The list leaves out further states, from +8.9 up.", "The electrons with a U may settle in several states, and this is the lowest that a search found in this cell.", "The crystal comes out as a metal with its U, which suits insulators: a U favours moments, and an order of charges or orbitals that would open a gap can be missed."]}}